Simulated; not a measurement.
{"defect": "Zn in place of Al", "place": "0.3 Å into the amorphous Al₂O₃ from interface 1, amorphous In₃GaZn₂O₈ under amorphous Al₂O₃", "stack": "amorphous Al₂O₃ on amorphous In₃GaZn₂O₈", "series": ["Zn on the Al site of amorphous Al₂O₃ in a stack of amorphous Al₂O₃ on amorphous In₃GaZn₂O₈, by its depth at interface 1, amorphous In₃GaZn₂O₈ under amorphous Al₂O₃"], "model": "The clean cell has 270 atoms and is 11.0 × 11.0 Å in the plane. It repeats 15 Å of amorphous In₃GaZn₂O₈ and 12 Å of amorphous Al₂O₃, with no vacuum. The periodic stack has 15 Å of amorphous In₃GaZn₂O₈ and 12 Å of amorphous Al₂O₃, with two abrupt interfaces and no hydrogen. Both glasses were melted and quenched together, with walls to keep their cations from mixing, on the learned potential NEP89, and then annealed on the learned potential PET-MAD, while a restraint kept the layers from polarising along the normal. This one was chosen from 8 that r²SCAN relaxed, by their energies, gaps, built-in fields and odd coordinations. It was quenched as InGaZnO₄, and In then replaced half of the Ga, evenly in depth and on the sites with more neighbours. r²SCAN aged it by keeping whichever of 882 local disturbances lowered it, and relaxed its atoms and its period at a fixed area. The glass rearranged on that replacement, with atoms moving by up to 2.1 Å, so a site may have other neighbours than in the InGaZnO₄ stack. It is one model of many possible local structures.", "method": "Plane-wave PAW DFT in our DFT code, with waves that fade out about a cutoff of 510 eV and end at 561, the one k-point (¼, ¼, ¼) and 0.01 eV of Gaussian smearing. The meta-GGA r²SCAN and the screened hybrid HSE06 each relaxed all the atoms, at a fixed lattice. The learned potential PET-MAD, which knows no charge, relaxed 96 starts near this site and proposed 30 forms. Rough neutral single points, and then the relaxed states' orbitals, suggested which charges could be stable with the Fermi level between about -0.1 and 3.9 eV on HSE06's scale below. No charge past ±4 was tried, nor past ±2 in a cell that differs from the clean one only by an O atom or an added H. r²SCAN relaxed the likeliest forms, and some that were built by rule, with the charge +1, 0 or −1. In each charge that it held, it also relaxed any new form among the lowest two that another learned potential found from those forms and 32 or more distortions. That search had two rounds, whose starts and forms are counted together, repeats included. The second had more and other distortions, and handed up to twice as many forms to r²SCAN. HSE06 relaxed the lowest of them and further starts, with the charge +1, 0 or −1. Each charge's lowest state was then solved again, in every functional, with a free spin and a search for lower electronic states. A charge counts only if it stays at the defect. Its periodic images are removed by this study's own solution of Komsa and Pasquarello's model, with a Gaussian charge and a fitted dipole between layers of calculated permittivity, lined up at the far atoms. As a check, HSE06 relaxed each state again in a cell of twice the area, without that search. A layer's band edges are calculated apart, in the same functional on a k-mesh, and lined up by the potential at its inner atoms. They are the bulk material's, and lack a thin layer's confinement, though a monolayer's are those of the lone sheet. A crystal's have r²SCAN's shift from spin–orbit coupling, which nothing else has, and a glass's lie in the tails of its bands. No energy has vibrations or temperature.", "known_errors": "Against 10 measured levels of dangling bonds at Si and SiC under SiO₂, HSE06 was 0.58 eV off on average (28% of the gap). That failed our check, as it did no better between like cases than predicting no change. On Si its +1/0 levels were on average 0.31 eV too low (28%), and its 0/−1 levels 0.13 eV too high (12%). On SiC those of a C adatom over a second-layer C, which may not be the measured centre, were 2.01 eV too high (62%). Against 46 measured levels of main-group defects in bulk crystals, placed in the middle of such stacks' channels, HSE06 gave a value for 43, and was 0.13 eV off on average (7% of the gap). That missed our marks, but beat predicting no change between like cases. Against 24 measured levels of transition metals placed likewise, HSE06 was 0.18 eV off on average (13% of the gap). That passed our check. Against 9 measured levels in insulators, which are less surely assigned, HSE06 gave a value for 7, and was 0.54 eV off on average (8% of the insulator's calculated gap), mostly too low. That missed our marks, but beat predicting no change between like cases. Against 36 measured valence offsets at insulators, HSE06 was 0.73 eV off on average (36% of their size), mostly too low. That missed our marks, but beat predicting no change between like cases. HSE06's isotropic hyperfine couplings were a median of 22% from 9 measured ones. That missed our marks, but beat predicting no change between like cases. A 4×4 k-mesh moved r²SCAN's formation energies of seven defects by up to 0.03 eV (about 1%) in a stack on Si that is 12 Å wide, and a Si vacancy's by 0.18 eV (about 5%) in one of 11 Å. The search for forms had one round unless the method says two, and it can miss a lower one, above all in a glass. After one round, a harder search put some charge over 0.1 eV lower in r²SCAN in 18 of 70 random defects, by 0.55 eV on average (19% of those formation energies) and up to 1.3. After two, a third round did so in 8 of 50 others, by 0.47 eV on average (23% of those formation energies) and up to 1.0. A state with fewer than two unpaired electrons had our DFT code's light search for lower electronic states, and its standard one lowered none of 180 such states. In 139 defects, VASP's r²SCAN levels on the same structures differed by 0.02 eV on average (0.8% of the first layer's HSE06 gap).", "notes": ["In HSE06's charge +1 the stack's own anions have bonded to each other (O105–O254), which takes two holes. A level that makes such a bond may be the stack's own, and the search reaches it beside only some defects.", "The defect may have further levels in its own layer's wider gap, since a charge whose orbital lies in the bands of amorphous In₃GaZn₂O₈ can't be kept on it here.", "A level within about 1 eV of an edge of amorphous Al₂O₃ may be that of a carrier which the glass traps by itself, beside the defect.", "In HSE06 the valence band of amorphous Al₂O₃ reaches into the gap of amorphous In₃GaZn₂O₈, to 0.16 eV, so a level or a Fermi level under that lies in that band."], "conventions": "Edges, levels and orbitals count from each functional's own valence edge of amorphous In₃GaZn₂O₈, where that layer comes nearest to the defect. A formation energy has the Fermi level there, and exchanges atoms with hcp Zn and fcc Al. A solid element has its r²SCAN structure, a dense k-mesh, and no spin unless it's Cr, Mn, Fe, Co or Ni. A hybrid's energy for a metal is a doubtful zero, as the program often warned there of an unstable state, and its search lowered Co and Ni by 0.1 to 0.3 eV an atom. Atoms keep their numbers in the clean stack. The near atoms' places count from the defect's centre, with z across the layers. Each is at its periodic image nearest that, so a bond may cross the cell's edge. An IAO charge is an atom's charge in our DFT code's intrinsic atomic orbitals. A distortion includes any shift of whole layers against each other, which so small a cell can exaggerate.", "the_site_in_the_clean_stack_in_HSE06": {"atoms": [{"atom": "Al169", "bonds_angstrom": ["O 1.706", "O 1.739", "O 1.777", "O 1.799"], "bond_angles_degrees": [102.6, 102.9, 103.3, 104.4, 115.0, 129.2], "iao_charge": 1.34}]}, "band_edges_eV": {"HSE06": {"amorphous In₃GaZn₂O₈": {"valence": 0.0, "conduction": 2.26}, "amorphous Al₂O₃": {"valence": 0.16, "conduction": 5.6}}, "HISS": {"amorphous In₃GaZn₂O₈": {"valence": 0.0, "conduction": 3.19}, "amorphous Al₂O₃": {"valence": 0.07, "conduction": 6.58}}, "TASK": {"amorphous In₃GaZn₂O₈": {"valence": 0.0, "conduction": 2.07}, "amorphous Al₂O₃": {"valence": 0.04, "conduction": 6.16}}, "r²SCAN": {"amorphous In₃GaZn₂O₈": {"valence": 0.0, "conduction": 1.18}, "amorphous Al₂O₃": {"valence": 0.15, "conduction": 4.52}}}, "lowest held charges as the Fermi level rises through the gap of amorphous In₃GaZn₂O₈": {"HSE06": ["+1", "0", "−1"], "HISS": ["+1", "0", "−1"], "TASK": ["0", "−1"], "r²SCAN": ["0", "−1"]}, "charge_transition_levels": [{"charges": "+1/0", "eV": {"HSE06": 0.38, "HISS": 0.86, "TASK": -1.01}, "against amorphous In₃GaZn₂O₈": {"in the gap": ["HSE06", "HISS"], "under the valence edge": ["TASK"]}, "in_HSE06": {"both_charges_can_be_the_lowest": true, "mass_weighted_distortion_angstrom_root_u": 6.0, "note": "The two charges differ in their bonds, so the distortion and any relaxation energy include that rebonding, which may have a barrier.", "from the edges of amorphous In₃GaZn₂O₈, eV": {"over_valence": 0.38, "under_conduction": 1.88}, "from the edges of amorphous Al₂O₃, eV": {"over_valence": 0.22, "under_conduction": 5.22}, "eV in a cell of twice the area": 0.43}}, {"charges": "0/−1", "eV": {"HSE06": 1.0, "HISS": 1.44, "TASK": 0.07, "r²SCAN": 0.26}, "against amorphous In₃GaZn₂O₈": {"in the gap": ["HSE06", "HISS", "TASK", "r²SCAN"]}, "in_HSE06": {"both_charges_can_be_the_lowest": true, "mass_weighted_distortion_angstrom_root_u": 6.8, "note": "The two charges differ in their bonds, so the distortion and any relaxation energy include that rebonding, which may have a barrier.", "from the edges of amorphous In₃GaZn₂O₈, eV": {"over_valence": 1.0, "under_conduction": 1.26}, "from the edges of amorphous Al₂O₃, eV": {"over_valence": 0.84, "under_conduction": 4.6}, "at the fixed atoms of charge 0": {"vertical_level_eV": 2.67, "relaxation_energy_eV": 1.67}, "eV in a cell of twice the area": 0.98}}], "U = E(q+1) + E(q−1) − 2E(q), in eV, by q": {"0": {"HSE06": 0.62, "HISS": 0.58, "TASK": 1.08}}, "charge_states": [{"charge": "+1", "formation_energy_eV": {"HSE06": 5.39, "HISS": 5.28}, "in_HSE06": {"net_spin_moment_mu_B": 0, "atoms": [{"atom": "Zn271", "bonds_angstrom": {"O119": 1.843, "O113": 1.87, "O254": 1.971, "O105": 2.09}, "bond_angles_degrees": [43.2, 95.1, 113.3, 115.7, 129.2, 130.3], "iao_charge": 1.56}, {"atom": "In40", "bonds_angstrom": {"O78": 2.087, "O130": 2.102, "O90": 2.14, "O103": 2.149, "O246": 2.15}, "iao_charge": 1.24, "iao_charge_in_the_clean_stack": 1.28}, {"atom": "O105", "bonds_angstrom": {"O254": 1.5, "Al149": 1.888, "Zn271": 2.09}, "bond_angles_degrees": [64.1, 100.0, 129.8], "iao_charge": -0.55, "iao_charge_in_the_clean_stack": -0.91}, {"atom": "O134", "bonds_angstrom": {"Al149": 1.751, "Al182": 1.776, "Al171": 2.095}, "bond_angles_degrees": [90.1, 112.5, 130.5], "iao_charge": -0.9, "iao_charge_in_the_clean_stack": -0.89}, {"atom": "Al179", "bonds_angstrom": {"O112": 1.744, "O216": 1.786, "O106": 1.792, "O62": 1.812}, "bond_angles_degrees": [89.8, 99.9, 107.0, 112.5, 115.6, 129.6], "iao_charge": 1.29, "iao_charge_in_the_clean_stack": 1.27}, {"atom": "Al180", "bonds_angstrom": {"O259": 1.811, "O268": 1.833, "O226": 1.876, "O260": 1.893, "O230": 2.023}, "iao_charge": 1.27, "iao_charge_in_the_clean_stack": 1.26}, {"atom": "O254", "bonds_angstrom": {"O105": 1.5, "Al153": 1.845, "Zn271": 1.971}, "bond_angles_degrees": [72.6, 81.3, 148.7], "iao_charge": -0.52, "iao_charge_in_the_clean_stack": -0.9}], "new_bonds_angstrom": {"O105–O254": 1.5, "O105–Zn271": 2.09, "O113–Zn271": 1.87, "O119–Zn271": 1.84, "O134–Al171": 2.1, "O254–Zn271": 1.97}, "broken_bonds_angstrom": {"In40–O105": 3.17, "O134–Al179": 2.69, "Al180–O254": 2.33}, "largest_move_of_a_host_atom_angstrom": {"within 5 Å": 1.06, "beyond": 0.33}, "included_correction_for_periodic_images_eV": 0.07, "near_atoms_angstrom": {"Zn271": [-0.32, 0.16, -0.15], "O254": [1.02, -0.63, 1.06], "O105": [0.85, -1.57, -0.09], "O113": [-1.71, 0.15, 1.1], "O119": [-0.09, 1.22, -1.64], "Al149": [-0.47, -2.88, -0.41], "O268": [2.81, 0.32, -0.96], "Al146": [-2.01, 1.9, 1.41], "In12": [1.76, 2.2, -1.33], "O259": [2.24, 2.04, 0.77], "Ga7": [-1.8, 1.95, -1.73], "Al180": [3.08, 0.44, 0.85], "Al182": [-2.73, -1.27, 1.2], "O133": [-0.43, 2.56, 2.01], "Al153": [1.76, -2.14, 1.83], "O84": [-2.96, 0.53, -1.42], "O134": [-1.96, -2.71, 0.5], "O130": [-0.79, -2.59, -2.11], "In40": [0.75, -1.74, -3.26], "O226": [3.35, -1.41, 1.05], "O246": [2.1, -2.93, -2.08], "O230": [3.09, 0.54, 2.87], "O90": [-0.13, -0.17, -4.41], "O62": [-4.37, -1.6, 0.51], "Al171": [-1.85, -3.57, 2.4], "O103": [2.56, -0.8, -3.94], "O112": [-3.68, -2.51, -2.22], "O260": [4.97, 0.46, 0.98], "Al179": [-4.37, -2.97, -0.68], "O78": [1.07, -3.38, -4.51], "O216": [4.89, -3.36, -0.7], "O106": [-3.98, -4.7, -0.43]}}, "change of HSE06's formation energy in a cell of twice the area, eV": 0.01}, {"charge": "0", "formation_energy_eV": {"HSE06": 5.77, "HISS": 6.15, "r²SCAN": 5.66}, "in_HSE06": {"net_spin_moment_mu_B": 1, "atoms": [{"atom": "Zn271", "bonds_angstrom": {"O119": 1.902, "O105": 1.926, "O113": 1.934, "O254": 1.95}, "bond_angles_degrees": [71.4, 99.0, 110.5, 114.9, 123.3, 131.8], "iao_charge": 1.56}, {"atom": "O254", "bonds_angstrom": {"Al153": 1.916, "Zn271": 1.95, "Al180": 1.954}, "bond_angles_degrees": [99.9, 105.2, 110.4], "iao_charge": -0.64, "iao_charge_in_the_clean_stack": -0.9}, {"atom": "In40", "bonds_angstrom": {"O130": 2.093, "O78": 2.096, "O246": 2.136, "O90": 2.153, "O103": 2.158}, "iao_charge": 1.25, "iao_charge_in_the_clean_stack": 1.28}, {"atom": "O105", "bonds_angstrom": {"Al149": 1.778, "Al153": 1.91, "Zn271": 1.926}, "bond_angles_degrees": [106.4, 106.5, 116.9], "iao_charge": -0.93, "iao_charge_in_the_clean_stack": -0.91}, {"atom": "O134", "bonds_angstrom": {"Al149": 1.768, "Al182": 1.778, "Al171": 2.143}, "bond_angles_degrees": [88.8, 111.8, 127.8], "iao_charge": -0.9, "iao_charge_in_the_clean_stack": -0.89}, {"atom": "Al179", "bonds_angstrom": {"O112": 1.749, "O216": 1.796, "O106": 1.797, "O62": 1.808}, "bond_angles_degrees": [90.1, 99.6, 105.7, 112.9, 113.2, 131.8], "iao_charge": 1.29, "iao_charge_in_the_clean_stack": 1.27}], "new_bonds_angstrom": {"O105–Al153": 1.91, "O105–Zn271": 1.93, "O113–Zn271": 1.93, "O119–Zn271": 1.9, "O134–Al171": 2.14, "O254–Zn271": 1.95}, "broken_bonds_angstrom": {"In40–O105": 3.23, "O134–Al179": 2.61}, "largest_move_of_a_host_atom_angstrom": {"within 5 Å": 1.12, "beyond": 0.28}, "hirshfeld_spins": {"O254": 0.64, "O105": 0.21}, "hyperfine_couplings_MHz": [{"atom": "O254", "isotope": "O-17", "isotropic": -36.6, "principal_values": [-259.9, 74.4, 75.7]}, {"atom": "O105", "isotope": "O-17", "isotropic": -51.7, "principal_values": [-129.0, -13.6, -12.6]}, {"atom": "Zn271", "isotope": "Zn-67", "isotropic": -47.5, "principal_values": [-54.9, -47.8, -39.7]}, {"atom": "O230", "isotope": "O-17", "isotropic": -10.4, "principal_values": [-26.4, -2.4, -2.3]}], "localised_orbitals": [{"eV": 2.07, "spin": "down", "filling": 0.0, "share_on_the_near_atoms": 0.88, "largest_shares": {"O254": 0.6, "O105": 0.19}}], "included_correction_for_periodic_images_eV": -0.01, "near_atoms_angstrom": {"Zn271": [0.0, 0.0, 0.0], "O119": [-0.07, 1.14, -1.52], "O105": [0.8, -1.75, -0.02], "O113": [-1.64, 0.13, 1.02], "O254": [1.27, -0.12, 1.47], "O268": [2.74, 0.34, -0.93], "Al149": [-0.49, -2.89, -0.46], "Al146": [-1.95, 1.85, 1.38], "Ga7": [-1.76, 1.85, -1.66], "Al153": [1.62, -1.99, 1.69], "In12": [1.74, 2.21, -1.31], "Al182": [-2.7, -1.25, 1.14], "Al180": [3.04, 0.49, 0.9], "O133": [-0.39, 2.55, 2.0], "O259": [2.41, 2.21, 0.75], "O84": [-3.01, 0.51, -1.43], "O134": [-2.01, -2.73, 0.43], "O130": [-0.82, -2.66, -2.18], "In40": [0.76, -1.8, -3.25], "O246": [2.14, -2.98, -2.12], "O90": [-0.12, -0.21, -4.41], "O62": [-4.38, -1.57, 0.5], "Al171": [-1.87, -3.56, 2.4], "O103": [2.56, -0.81, -3.92], "O112": [-3.72, -2.53, -2.23], "Al179": [-4.37, -2.95, -0.66], "O78": [1.09, -3.42, -4.53], "O216": [4.87, -3.31, -0.71], "O106": [-4.01, -4.7, -0.44]}}, "change of HSE06's formation energy in a cell of twice the area, eV": 0.05, "higher_forms_without_the_electronic_search": {"r²SCAN": [{"eV_higher": 0.38, "net_spin_moment_mu_B": 1, "new_bonds_angstrom": {"O105–Al153": 1.8, "O105–Zn271": 1.89, "O113–Zn271": 1.94, "O119–Zn271": 1.95, "Al168–O254": 2.0, "Al170–O222": 2.22, "O254–Zn271": 1.95}, "broken_bonds_angstrom": {"In40–O105": 3.39, "O97–Al187": 2.46, "Al153–O254": 3.38, "Al165–O222": 2.76}}]}}, {"charge": "−1", "formation_energy_eV": {"HSE06": 6.77, "HISS": 7.59, "r²SCAN": 5.92}, "in_HSE06": {"net_spin_moment_mu_B": 0, "atoms": [{"atom": "Zn271", "bonds_angstrom": {"O105": 1.932, "O113": 1.951, "O254": 1.957, "O119": 1.971}, "bond_angles_degrees": [82.0, 103.9, 105.3, 113.4, 114.0, 137.0], "iao_charge": 1.55}, {"atom": "In40", "bonds_angstrom": {"O130": 2.072, "O78": 2.112, "O246": 2.134, "O103": 2.152, "O90": 2.167}, "iao_charge": 1.26, "iao_charge_in_the_clean_stack": 1.28}, {"atom": "O105", "bonds_angstrom": {"Al149": 1.731, "Al153": 1.88, "Zn271": 1.932}, "bond_angles_degrees": [94.5, 114.0, 122.2], "iao_charge": -1.04, "iao_charge_in_the_clean_stack": -0.91}, {"atom": "O97", "bonds_angstrom": {"Al165": 1.78, "Al170": 1.821, "In9": 2.162}, "bond_angles_degrees": [104.6, 115.1, 133.5], "iao_charge": -0.89, "iao_charge_in_the_clean_stack": -0.86}, {"atom": "Al187", "bonds_angstrom": {"O99": 1.758, "O92": 1.769, "O251": 1.814, "O249": 1.88}, "bond_angles_degrees": [90.8, 95.8, 106.7, 115.3, 116.0, 123.2], "iao_charge": 1.34, "iao_charge_in_the_clean_stack": 1.33}, {"atom": "Al165", "bonds_angstrom": {"O212": 1.759, "O97": 1.78, "O244": 1.808, "O251": 1.849}, "bond_angles_degrees": [91.1, 100.2, 104.5, 115.7, 121.3, 122.6], "iao_charge": 1.37, "iao_charge_in_the_clean_stack": 1.35}, {"atom": "O222", "bonds_angstrom": {"Al177": 1.707, "Al162": 1.763}, "bond_angles_degrees": [127.7], "iao_charge": -0.92, "iao_charge_in_the_clean_stack": -0.91}], "new_bonds_angstrom": {"O105–Al153": 1.88, "O105–Zn271": 1.93, "O113–Zn271": 1.95, "O119–Zn271": 1.97, "Al163–O254": 2.07, "O254–Zn271": 1.96}, "broken_bonds_angstrom": {"In40–O105": 3.19, "O97–Al187": 2.56, "Al165–O222": 2.75}, "largest_move_of_a_host_atom_angstrom": {"within 5 Å": 1.07, "beyond": 0.42}, "included_correction_for_periodic_images_eV": 0.09, "near_atoms_angstrom": {"Zn271": [0.13, 0.02, 0.26], "O119": [-0.06, 1.07, -1.39], "O105": [0.73, -1.79, -0.04], "O113": [-1.63, 0.15, 1.1], "O254": [1.39, -0.1, 1.75], "O268": [2.75, 0.33, -0.9], "Ga7": [-1.72, 1.79, -1.61], "Al149": [-0.53, -2.87, -0.54], "Al153": [1.58, -1.94, 1.63], "In12": [1.72, 2.18, -1.29], "Al146": [-1.99, 1.85, 1.42], "Al182": [-2.69, -1.24, 1.11], "Al180": [3.0, 0.49, 0.98], "O133": [-0.42, 2.58, 2.02], "O259": [2.39, 2.23, 0.76], "O84": [-3.02, 0.49, -1.41], "O134": [-2.15, -2.64, 0.15], "O130": [-0.77, -2.75, -2.28], "In40": [0.81, -1.81, -3.23], "O246": [2.2, -3.0, -2.13], "O90": [-0.09, -0.22, -4.39], "O103": [2.59, -0.81, -3.9], "O78": [1.14, -3.43, -4.54], "O212": [-1.93, -2.47, 6.79], "Al162": [-0.54, -1.39, 7.6], "Al165": [-2.96, -3.26, 7.98], "O222": [-1.52, -1.18, 9.05], "O244": [-4.53, -2.37, 7.89], "Al177": [-2.37, 0.22, 9.54], "O251": [-3.56, -5.0, 7.77], "Al170": [-0.66, -3.11, 9.96], "O97": [-2.37, -3.62, 9.62], "O249": [-4.64, 3.8, 8.73], "O99": [-1.88, 4.11, 9.63], "Al187": [-3.33, 5.03, 9.29], "In9": [-3.32, -3.66, 11.56], "O92": [-4.22, -5.41, 10.71]}}, "change of HSE06's formation energy in a cell of twice the area, eV": 0.03}], "to_add_to_HSE06's_formation_energies_eV": {"with Al from amorphous Al₂O₃ that is in equilibrium with the element O": -7.49}, "charges_tried_and_not_held": {"r²SCAN": {"+1": "a hole lay in the stack's own filled states, wholly or in part"}}, "agreement_of_the_functionals": {"formation_energies_of_one_sign": "3 of 3"}, "run_times": ["r²SCAN relaxation in our DFT code, 18 runs (270 atoms): 64 to 947 s each on 16 vCPUs (AMD EPYC, Intel Xeon, Intel Xeon 6975P-C).", "search of the defect's forms with the learned potential PET-MAD, 2 runs (270 atoms): 431 to 634 s each on 16 vCPUs (AMD EPYC).", "r²SCAN single point with a search for lower states in our DFT code, 3 runs (270 atoms): 129 to 242 s each on 16 vCPUs (AMD EPYC).", "r²SCAN rough single points on the proposed forms in our DFT code, 8 runs (270 atoms): 117 to 242 s each on 16 vCPUs (AMD EPYC, Intel Xeon).", "relaxations with a learned potential, and not DFT, 4 runs (270 atoms): 9 to 20 s each on one shared H100.", "HSE06 relaxation in our DFT code, 2 runs (270 to 540 atoms): 25 to 32 s each on one H200.", "HSE06 single point with a search for lower states in our DFT code, 6 runs (270 atoms): 598 to 5,570 s each on 32 vCPUs (AMD EPYC, AMD EPYC 9755, Intel Xeon).", "HSE06 relaxation in our DFT code (270 atoms): 715 s on 32 vCPUs (AMD EPYC).", "HSE06 relaxation in our DFT code, 2 runs (270 atoms): 746 to 2,130 s each on 16 vCPUs (AMD EPYC 9755).", "HISS single point with a search for lower states in our DFT code, 4 runs (270 atoms): 758 to 1,216 s each on 32 vCPUs (AMD EPYC, Intel Xeon).", "TASK single point with a search for lower states in our DFT code, 4 runs (270 atoms): 136 to 443 s each on 16 vCPUs (AMD EPYC, Intel Xeon).", "HSE06 relaxation in our DFT code, 3 runs (540 atoms): 47 to 110 s each on one H100."]}